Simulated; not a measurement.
{"formula": "NbCoP", "space_group": "P2_1/m", "property": "relaxed structure and formation energy", "method": {"name": "r²SCAN", "program": "dft", "known_error": "On magnetic metals in our tests, it missed measured formation enthalpies by 0.08 eV per atom and volumes by 2% on average. Its competing phases and elements may have used any of our builds. Put on one zero, their energies agreed within 0.13 meV per atom in nine of ten, but about one magnetic run in fifty ended in another state."}, "notes": ["A learned potential took the relaxation's first steps, and DFT finished it. No distortion of lower symmetry was looked for, except any that an order of spins or orbitals brings, so the crystal may be unstable against one.", "The hull is built from a list of measured and predicted phases of these elements, in the same method. Most of those were relaxed by a learned potential and then loosely by DFT, which in a few left the potential's cell as it was.", "In our tests the cohesive energies of 22 transition metals missed by 0.4 eV per atom on average, and a compound carries its elements' errors in proportion.", "The states at the Fermi level are averaged over about 0.1 eV.", "A label such as Nb1 counts that element's sites, in the structure's order.", "The formation energy is relative to bcc Nb, ferromagnetic fcc Co (lower in r²SCAN than its usual form) and black P (measured enthalpies usually start from red P or else from white P, which lies higher).", "r²SCAN puts the magnetic metals Cr, Fe and Co too low in energy beside many of their compounds, so one that has been made can seem unstable, most of all where that element is among its competing phases. In our tests, the formation energies of CoSb, Co₂P, Zr₂Co, HfCo₂, FeGe, FeSi and Cr₃Si lay about 0.1 to 0.2 eV per atom above measured ones, but those of Pt's alloys with Cr or Fe (CrPt₃, FePt, FePt₃ and Fe₃Pt) lay about as far below."], "caution": "Some of these results are doubtful; see the notes after them.", "values": {"formation_energy_eV_per_atom": -0.839, "energy_above_hull_meV_per_atom": 40, "cohesive_energy_eV_per_atom": 5.69, "band_gap_eV": 0.0, "states_at_fermi_level_per_eV_per_atom": 0.61, "unenhanced_sommerfeld_coefficient_mJ_per_K2_per_mol_of_atoms": 1.45, "density_g_per_cm3": 8.0, "volume_Å3_per_atom": 12.65, "magnetic_order": "antiferromagnetic", "kind_of_order_is_decided_in_this_method": false, "net_moment_μB_per_formula_unit": 0.0, "dimensions_of_bonding": 3, "is_polar": false, "nearest_neighbours_Å": {"Co–P": 2.24, "Nb–P": 2.41}, "neighbours": {"Nb1": "5 P (1 at 2.41, 2 at 2.57 and 2 at 2.59 Å), 7 Co at 2.72 to 2.86 Å and 3 Nb (1 at 3.18, 1 at 3.19 and 1 at 3.21 Å) [1 more P at 3.39 Å]", "Nb2": "5 P (1 at 2.56 and 4 at 2.59 Å), 5 Co (2 at 2.78, 2 at 2.81 and 1 at 2.84 Å) and 5 Nb at 3.04 to 3.27 Å", "Nb3": "5 P (1 at 2.57, 2 at 2.58 and 2 at 2.61 Å), 6 Co at 2.74 to 2.94 Å and 4 Nb (2 at 3.01, 1 at 3.19 and 1 at 3.27 Å) [1 more P at 3.50 Å]", "Co1": "4 P (1 at 2.24 and 3 at 2.30 Å), 3 Co (2 at 2.55 and 1 at 2.59 Å) and 5 Nb (2 at 2.74, 2 at 2.78 and 1 at 2.79 Å) [CoP₄ tetrahedron, angles 102 to 115°]", "Co2": "4 P (2 at 2.25, 1 at 2.27 and 1 at 2.34 Å), 2 Co at 2.65 Å and 6 Nb at 2.72 to 2.84 Å [CoP₄ tetrahedron, angles 99 to 117°]", "Co3": "4 P (1 at 2.27, 2 at 2.33 and 1 at 2.39 Å), 1 Co at 2.59 Å and 7 Nb at 2.78 to 2.94 Å [CoP₄ tetrahedron, angles 98 to 117°]", "P1": "5 Co (1 at 2.24, 2 at 2.30 and 2 at 2.33 Å) and 4 Nb (1 at 2.41, 1 at 2.57 and 2 at 2.61 Å)", "P2": "3 Co (1 at 2.27, 1 at 2.30 and 1 at 2.34 Å) and 6 Nb (2 at 2.58 and 4 at 2.59 Å) [PCo₃Nb₆ tricapped trigonal prism]", "P3": "4 Co (2 at 2.25, 1 at 2.27 and 1 at 2.39 Å) and 5 Nb (1 at 2.56, 2 at 2.57 and 2 at 2.59 Å)"}, "lowest_mixture_of_other_formulas": [{"formula": "Nb5Co4P4", "space_group": "I4/m", "share_of_atoms": 0.542, "formation_energy_eV_per_atom": -0.827, "structure_is_by_analogy": true}, {"formula": "Nb2Co4P3", "space_group": "P-62m", "share_of_atoms": 0.375, "formation_energy_eV_per_atom": -0.742, "structure_is_from": "the Materials Project"}, {"formula": "NbP", "space_group": "I4_1md", "share_of_atoms": 0.083, "formation_energy_eV_per_atom": -1.107, "structure_is_from": "the Materials Project"}], "energy_above_that_mixture_meV_per_atom": -20}, "structure": {"cell": {"a": 6.069, "b": 3.598, "c": 10.429, "beta": 90.39}, "sites": [["Nb", "2e", 0.0248, 0.25, 0.2112], ["Nb", "2e", 0.5262, 0.25, 0.1167], ["Nb", "2e", 0.6474, 0.25, 0.4225], ["Co", "2e", 0.0121, 0.25, 0.5865], ["Co", "2e", 0.1438, 0.25, 0.9589], ["Co", "2e", 0.6378, 0.25, 0.7041], ["P", "2e", 0.2245, 0.25, 0.4119], ["P", "2e", 0.2725, 0.25, 0.7482], ["P", "2e", 0.7751, 0.25, 0.9193]], "relaxed_in": "r²SCAN", "before_relaxation": {"source": "a calculated one from the Alexandria database", "space_group": "P2_1/m", "cell": {"a": 6.109, "b": 3.628, "c": 10.501, "beta": 90.33}, "sites": [["Nb", "2e", 0.0263, 0.25, 0.2117], ["Nb", "2e", 0.5269, 0.25, 0.1167], ["Nb", "2e", 0.6475, 0.25, 0.4217], ["Co", "2e", 0.012, 0.25, 0.5868], ["Co", "2e", 0.1449, 0.25, 0.9581], ["Co", "2e", 0.6371, 0.25, 0.704], ["P", "2e", 0.2259, 0.25, 0.4125], ["P", "2e", 0.2718, 0.25, 0.7485], ["P", "2e", 0.7744, 0.25, 0.9191]]}}, "notes_on_the_results": {"notes": ["Through its 5 P, Nb1 shares edges with 5 Nb and 7 Co, and corners with 11 Nb (Nb–P–Nb 122 to 138°) and 5 Co. Through its 5 P, Nb2 shares edges with 7 Nb and 5 Co, and corners with 8 Nb (Nb–P–Nb 135 to 140°) and 8 Co. Through its 5 P, Nb3 shares edges with 6 Nb and 6 Co, and corners with 7 Nb (Nb–P–Nb 122 to 140°) and 9 Co. Through its 4 P, Co1 shares edges with 5 Nb and 3 Co, and corners with 8 Nb and 8 Co (Co–P–Co 103 to 147°). Through its 4 P, Co2 shares edges with 6 Nb and 2 Co, and corners with 9 Nb and 7 Co (Co–P–Co 106 to 127°). Through its 4 P, Co3 shares edges with 7 Nb and 1 Co, and corners with 5 Nb and 11 Co (Co–P–Co 101 to 147°).", "The crystal lies 40 meV per atom above another structure of this formula, one from the Materials Project in space group Pnma. That structure has a formation energy of −0.879 eV per atom and 12.7 Å³ per atom, and is listed with 12 atoms in its primitive cell. On its own mesh of k-points, that structure's gap is zero in r²SCAN (a full calculation may find another magnetic order, and a gap that differs by about 1 eV). The Materials Project or the COD lists a sample in that space group.", "The magnetic order is undecided, since the lowest states are too close to rank with confidence. DFT often gives a metal weak moments that the real one lacks, so this one's may not be real."]}, "run_times": {"relaxation_and_ground_state": ["The learned potential PET-OMat, first guess at the structure, which DFT may not use (18 atoms): 12 s on 4 vCPUs (AMD EPYC).", "r²SCAN single point (18 atoms, 48 k-points, spin-polarised): 55 s on 4 vCPUs (Intel Xeon).", "r²SCAN single point, 13 runs: from 11 s (18 atoms, 192 k-points, light settings) to 2.4 min (36 atoms, 96 k-points, spin-polarised, light settings) on 16 vCPUs (Intel Xeon), summing to 14 min.", "r²SCAN relaxation (18 atoms, 160 k-points, spin-polarised, 6 steps): 64 s on 16 vCPUs (Intel Xeon).", "r²SCAN single point, 12 runs (spin-polarised, light settings): from 3.3 min (18 atoms, 192 k-points) to 23 min (36 atoms, 96 k-points) on 16 vCPUs (Intel Xeon), summing to 79 min.", "r²SCAN single point with band energies (36 atoms, 196 k-points, bands at 168 k-points, spin-polarised): 6.9 min on 16 vCPUs (Intel Xeon).", "Together these used 27 vCPU-hours."]}}